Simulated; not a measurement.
{"formula": "Ta2Ni", "space_group": "Fmmm", "property": "Bader charges", "method": {"name": "r²SCAN, with Bader's analysis of the density", "program": "our DFT code", "known_error": "In our tests on over 100 crystals, our DFT code's and VASP's mean charges of an element differed by 0.01 e in the median, and by about 0.3 e at most, in perchlorates, where our DFT code's match a calculation with all the electrons."}, "notes": ["A Bader charge is not an oxidation state: in a salt it's usually smaller, and in an alloy it also counts how the atoms share the space.", "Our own script averages the atoms' charges, and gives any maximum of the density on a bond between two like atoms of a non-metal or metalloid to those atoms.", "Electrons between the atoms, as in an electride, count as an atom's unless the density has a maximum there.", "The values leave out spin–orbit coupling."], "values": {"mean_charges_e": {"Ta": 0.41, "Ni": -0.82}, "mean_basin_volumes_Å3": {"Ta": 16.1, "Ni": 14.1}}, "structure": {"cell": {"a": 3.631, "b": 4.199, "c": 12.118}, "sites": [["Ta", "8i", 0, 0, 0.3451], ["Ni", "4a", 0, 0, 0]], "relaxed_in": "r²SCAN", "starting_structure": "a guess, made by putting other elements into a structure that a learned potential had relaxed, and scaling its cell"}, "ground_state": {"method": "r²SCAN", "program": "our DFT code", "energy_above_hull_meV_per_atom": 160, "magnetic_order": "none"}, "notes_on_the_results": {"notes": ["The remaining notes are on the crystal's structure and ground state.", "The crystal lies 160 meV per atom above another structure of this formula, a measured one (COD 1524530) in space group I4/mcm."]}, "run_times": {"this_property": ["Our DFT code, r²SCAN single point with Bader charges (3 atoms, 4,608 k-points): 68 s on 4 vCPUs (Intel Xeon)."]}}